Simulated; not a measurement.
{"formula": "La5Cu", "space_group": "P4/mmm", "property": "Bader charges", "method": {"name": "r²SCAN, with Bader's analysis of the density", "program": "our DFT code", "known_error": "In our tests on over 100 crystals, our DFT code's and VASP's mean charges of an element differed by 0.01 e in the median, and by about 0.3 e at most, in perchlorates, where our DFT code's match a calculation with all the electrons."}, "notes": ["Sites are numbered by element in the order of the structure's list, and are given only where an element's atoms differ by 0.05 e or more.", "A Bader charge is not an oxidation state: in a salt it's usually smaller, and in an alloy it also counts how the atoms share the space.", "Our own script averages the atoms' charges, and gives any maximum of the density on a bond between two like atoms of a non-metal or metalloid to those atoms.", "The remaining notes are on the crystal's structure and ground state.", "r²SCAN can give a metal moments that are too large, or that the real one lacks, and can choose the wrong order."], "caution": "Some of these results are doubtful; see the notes after them.", "structure": {"cell": {"a": 3.758, "c": 14.204}, "sites": [["La", "1a", 0, 0, 0], ["La", "2g", 0, 0, 0.3795], ["La", "2h", 0.5, 0.5, 0.1858], ["Cu", "1d", 0.5, 0.5, 0.5]], "relaxed_in": "r²SCAN", "starting_structure": "a calculated one from the Alexandria database"}, "values": {"mean_charges_e": null}, "ground_state": {"method": "r²SCAN", "program": "our DFT code", "energy_above_hull_meV_per_atom": 10, "magnetic_order": "antiferromagnetic"}, "notes_on_the_results": {"notes": ["A run for this analysis departs from the ground state's: the energy differs by over 25 meV per atom and a moment differs by 0.24 μB. So one of the two isn't converged, or they are in different states. For that reason its figures, which follow, don't count as the crystal's values.", "Bader charges, in e, as each element's mean: La +0.27 and Cu −1.36.", "Where an element's atoms differ, their charges by site are: La1 +0.02, La2 +0.71 and La3 −0.04.", "The atoms' regions have mean volumes, in Å³, of: La 34.8 and Cu 26.7."]}, "run_times": {"this_property": ["Our DFT code, r²SCAN single point with Bader charges, 2 runs (6 atoms, 484 k-points, spin-polarised): 4.5 to 5.5 min each on 4 vCPUs (AMD EPYC)."]}}